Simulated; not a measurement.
{"formula": "Zr2InAl2", "space_group": "P4/mbm", "property": "relaxed structure and formation energy", "method": {"name": "r²SCAN", "program": "dft", "known_error": "On alloys and other crystals with few anions or none in our tests, it missed measured formation enthalpies by 0.05 eV per atom and volumes by 1.5% on average. Its competing phases and elements may have used any of our builds. Put on one zero, their energies agreed within 0.13 meV per atom in nine of ten, but about one magnetic run in fifty ended in another state."}, "notes": ["A learned potential took the relaxation's first steps, and DFT finished it. No distortion of lower symmetry was looked for, except any that an order of spins or orbitals brings, so the crystal may be unstable against one.", "The hull is built from a list of measured and predicted phases of these elements, in the same method. Most of those were relaxed by a learned potential and then loosely by DFT, which in a few left the potential's cell as it was.", "In our tests the cohesive energies of 22 transition metals missed by 0.4 eV per atom on average, and a compound carries its elements' errors in proportion.", "The states at the Fermi level are averaged over about 0.1 eV.", "The formation energy is relative to ω-Zr (lower in r²SCAN than its usual form), tetragonal In and fcc Al.", "Our list of phases has no other structure of this formula, so none was compared."], "structure": {"cell": {"a": 7.025, "c": 4.039}, "sites": [["Zr", "4g", 0.1744, 0.6744, 0], ["In", "2b", 0, 0, 0.5], ["Al", "4h", 0.3751, 0.8751, 0.5]], "relaxed_in": "r²SCAN", "before_relaxation": {"source": "a calculated one from the Alexandria database", "space_group": "P4/mbm", "cell": {"a": 7.073, "c": 4.024}, "sites": [["Zr", "4g", 0.1742, 0.6742, 0], ["In", "2b", 0, 0, 0.5], ["Al", "4h", 0.3753, 0.8753, 0.5]]}}, "values": {"formation_energy_eV_per_atom": -0.439, "energy_above_hull_meV_per_atom": 99, "cohesive_energy_eV_per_atom": 4.63, "band_gap_eV": 0.0, "states_at_fermi_level_per_eV_per_atom": 0.4, "unenhanced_sommerfeld_coefficient_mJ_per_K2_per_mol_of_atoms": 0.94, "density_g_per_cm3": 5.85, "volume_Å3_per_atom": 19.93, "magnetic_order": "none", "dimensions_of_bonding": 3, "is_polar": false, "nearest_neighbours_Å": {"Al–Al": 2.48, "In–Al": 2.78, "Zr–Al": 2.84}, "neighbours": {"Zr": "6 Al (2 at 2.84 and 4 at 2.94 Å), 4 In at 3.29 Å and 5 Zr (1 at 3.47 and 4 at 3.67 Å)", "In": "4 Al at 2.78 Å and 8 Zr at 3.29 Å [distorted cuboctahedron]", "Al": "1 Al at 2.48 Å, 2 In at 2.78 Å and 6 Zr (2 at 2.84 and 4 at 2.94 Å)"}, "lowest_mixture_of_other_formulas": [{"formula": "ZrAl2", "space_group": "P6_3/mmc", "share_of_atoms": 0.6, "formation_energy_eV_per_atom": -0.607, "structure_is_from": "the Materials Project"}, {"formula": "ZrIn", "space_group": "P4/mmm", "share_of_atoms": 0.4, "formation_energy_eV_per_atom": -0.434, "structure_is_from": "the Materials Project"}], "energy_above_that_mixture_meV_per_atom": 99}, "notes_on_the_results": {"notes": ["No lower state came from starting with parallel spins."]}, "run_times": {"relaxation_and_ground_state": ["The learned potential PET-MAD, first guess at the structure, which DFT may not use (10 atoms): 11 s on 4 vCPUs (AMD EPYC).", "r²SCAN single point, 5 runs (10 atoms): from 11 s (160 k-points, light settings) to 24 s (432 k-points) on 4 vCPUs (Intel Xeon), summing to 87 s.", "r²SCAN relaxation (10 atoms, 180 k-points, 5 steps): 23 s on 4 vCPUs (Intel Xeon).", "r²SCAN relaxation (10 atoms, 432 k-points, 4 steps): 12 s on 16 vCPUs (Intel Xeon).", "r²SCAN single point with band energies (10 atoms, 216 k-points, bands at 115 k-points): 6 s on 16 vCPUs (AMD EPYC).", "Together these used 13 vCPU-minutes."]}}